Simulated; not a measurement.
{"formula": "RbAgCoBr5", "space_group": "C2/c", "property": "orbital make-up of the electronic states", "method": {"name": "r²SCAN+U+rVV10 (U = 2.3 eV on Co), with Löwdin's projections of the states", "program": "our DFT code", "known_error": "In our tests on eleven compounds of Cr to Ni, VASP's U, which acts on other orbitals than our DFT code's, gave the d states 1 to 9 points more of the valence edge, in one made the lowest empty state another band's, and moved the d states' centre up by up to 0.4 eV and the anion's p down by up to 0.6 in the five where those were compared, while another choice of orbitals often changes a share by 10 to 60% of itself."}, "notes": ["Our DFT code projects the states on free atoms' orbitals, made orthogonal by Löwdin's method, and our own script averages over energy, so counts and shares are approximate.", "A shell's centre is the mean energy of the middle 80% of its filled states, over all its element's atoms, and its marks are the means around their 10% and 90% points. Its count includes its share of the bonds, so a formally empty shell has one too.", "Energies are from the valence-band top, and states are counted down to −12 eV, or −17 for Rb 4p and Br 4p. A shell may have gaps between its marks, so its centre is a mean and needn't be a level. Weight in a distant band can pull a mark far out, and the centre too.", "The U lowers the filled states of the shell that it acts on and raises the empty ones, so these figures depend on its size.", "The shares of the highest filled and the lowest empty state are means over any states that are degenerate with them. Those within 0.3 eV can differ, since a flatter band nearby can outweigh that state.", "The rest of the states lies in shells that aren't named, such as most elements' outer s, or in no orbital, as between the atoms. Most metals' empty p shells aren't projected on, so their neighbours' counts and shares take in part of that weight.", "These states are calculated without spin–orbit coupling, which would split Br 4p and Rb 4p.", "The remaining notes are on the crystal's structure and ground state.", "In our tests on five chlorides and bromides, the gap in r²SCAN with a U was up to 1.5 eV too narrow.", "r²SCAN+U+rVV10 can choose the wrong magnetic order, or give one to a crystal that really has none."], "caution": "The crystal's structure or ground state is in some doubt; see the notes after the results.", "structure": {"cell": {"a": 9.487, "b": 12.063, "c": 9.362, "beta": 110.62}, "sites": [["Rb", "4e", 0, 0.3635, 0.25], ["Ag", "4a", 0, 0, 0], ["Co", "4e", 0, 0.6982, 0.25], ["Br", "4e", 0, 0.0806, 0.25], ["Br", "8f", 0.1252, 0.1926, 0.6112], ["Br", "8f", 0.1773, 0.4096, 0.9481]], "relaxed_in": "r²SCAN+U+rVV10 (U = 2.3 eV on Co)", "starting_structure": "a calculated one from the Alexandria database"}, "values": {"filled_shells": {"Rb 4p": {"electrons_per_atom": 6.0, "centre_eV": -9.46, "lower_mark_eV": -9.5, "upper_mark_eV": -9.4}, "Ag 4d": {"electrons_per_atom": 9.6, "centre_eV": -3.46, "lower_mark_eV": -4.7, "upper_mark_eV": -1.6}, "Co 3d": {"electrons_per_atom": 7.3, "centre_eV": -3.49, "lower_mark_eV": -5.1, "upper_mark_eV": -1.0}, "Br 4p": {"electrons_per_atom": 5.5, "centre_eV": -1.89, "lower_mark_eV": -4.1, "upper_mark_eV": -0.6}}, "shares_within_0.3_eV_of_the_valence_band_top_percent": {"Br 4p": 72, "Ag 4d": 19, "Co 3d": 8, "the rest": 2}, "shares_within_0.3_eV_of_the_conduction_band_bottom_percent": {"Br 4p": 68, "Ag 4d": 27, "Co 3d": 2, "the rest": 3}, "shares_of_the_highest_filled_state_percent": {"Br 4p": 72, "Ag 4d": 21, "Co 3d": 6, "the rest": 2}, "shares_of_the_lowest_empty_state_percent": {"Br 4p": 69, "Ag 4d": 26, "Co 3d": 3, "the rest": 2}}, "ground_state": {"method": "r²SCAN+U+rVV10", "program": "our DFT code", "energy_above_hull_meV_per_atom": 59, "magnetic_order": "antiferromagnetic"}, "notes_on_the_results": {"notes": ["The highest energy at which Rb 4p holds most of the states is −9.43 eV, and the next band begins 3.80 eV above that.", "The remaining notes are on the crystal's structure and ground state.", "The electrons with a U may settle in several states, and this is the lowest that a search found in this cell."]}, "run_times": {"this_property": ["Our DFT code, r²SCAN+U+rVV10 single point with density of states (32 atoms, 48 k-points, 245-point k-mesh for the density of states, spin-polarised): 13 min on 16 vCPUs (Intel Xeon)."]}}